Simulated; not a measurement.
{"formula": "La2Pd4GaSn", "space_group": "P-3m1", "property": "optical response and colour of a metal", "method": {"name": "r²SCAN", "program": "dft", "known_error": "In our tests on 21 metals, its reflectance near 633 nm missed the measured one by 4 percentage points in the median, but by 19 to 28 in copper, TiN and AuAl₂, and in an earlier test by 38 in VN."}, "notes": ["The spectrum is that of independent particles, without local fields or spin–orbit coupling. The free electrons' damping isn't calculated, but taken as 0.1 eV. The transitions between bands are smeared by 0.1 eV, and their lifetimes, which would smooth peaks and dips, are left out.", "A reflectance is a flat surface's at normal incidence, and the colour is that of its mirror reflection in daylight. They and ε are means over polarisations. The film is free-standing and has that mean ε, and the sunlight is AM1.5G. The sphere is far smaller than the wavelength, and a value for a range is a mean over photon energy. The dip is the lowest clear local minimum from 390 to 750 nm, and its place is only rough.", "r²SCAN misplaces the f levels of La, so the transitions from or to them are unreliable.", "The lowest plasmon is taken as the first energy at which ε₁ rises through zero with an ε₂ under 2, or under 5 if that zero is sharp. The strongest peak of energy loss can lie far higher. Over 8 eV ε₁ often grazes zero, so the plasmon can be many eV wide, and another zero could have counted. Its energy hasn't been tested against measurement."], "structure": {"cell": {"a": 4.553, "c": 9.538}, "sites": [["La", "2d", "1/3", "2/3", 0.2459], ["Pd", "2d", "1/3", "2/3", 0.5778], ["Pd", "2d", "1/3", "2/3", 0.9342], ["Ga", "1a", 0, 0, 0], ["Sn", "1b", 0, 0, 0.5]], "relaxed_in": "r²SCAN", "starting_structure": "a calculated one from the Open Quantum Materials Database"}, "values": {"unscreened_plasma_energy_of_free_electrons_eV": 4.61, "least_unscreened_plasma_energy_over_polarisations_eV": 2.68, "polarisation_of_plasmon_and_onset": "across c", "lowest_plasmon_eV": 11.77, "interband_onset_eV": null, "reflectance_percent": {"450 nm": 36, "550 nm": 33, "633 nm": 46, "650 nm": 50}, "permittivity_at_633_nm": {"ε1": -3.0, "ε2": 8.0}, "dip_in_reflectance": {"wavelength_nm": 540, "reflectance_percent": 33}, "interband_ε2": {"0.5 eV": 83, "0.75 eV": 33, "1 eV": 19, "1.25 eV": 10, "1.5 eV": 8.2, "2 eV": 7.1, "3 eV": 9.6, "5 eV": 7.8}, "plasmonic_quality_−ε1/ε2_at_633_nm": 0.38, "colour_CIELAB": {"L*": 66, "a*": 9, "b*": -1, "C*": 9}, "sunlight_absorbed_by_an_opaque_piece_percent": 41, "daylight_through_a_10_nm_film_percent": 49, "width_of_hyperbolic_range_eV": 0.0, "absorption_of_a_small_sphere_in_water_um2_per_um3": {"400 to 700 nm": 23, "700 to 1350 nm": 7.4}, "mean_interband_ε2_from_800_to_2500_nm": 25}, "ground_state": {"method": "r²SCAN", "program": "dft", "energy_above_hull_meV_per_atom": 48, "magnetic_order": "none"}, "notes_on_the_results": {"notes": ["The free electrons' plasma energy is 4.61 eV (5.3 across c and 2.7 along c). The plasmon is given for light polarised across c, where the crystal conducts best. That polarisation's ε₁ first rises through zero at 2.05 eV, but with an ε₂ of 5.2 that is too damped to count as a plasmon. The lowest zero that is sharp, or has little loss, is the plasmon at 11.77 eV.", "Up to 8 eV, the mean ε₂ of the transitions between bands has a local peak of 12 at 3.3 eV. For light polarised across c, the ε₂ of the transitions between bands is already over 1 at 0.3 eV, the lowest energy that is looked at, so no onset is given. A clear window, in which it stays under 1 just above the plasmon, is looked for only where the plasmon lies under 5 eV.", "At 633 nm, by axis, ε is −1.6 + 4.8i across c and −5.8 + 14i along c. Depending on the polarisation, it reflects 40% across c and 58% along c, a contrast of 18 points.", "Between 0.5 and 5 eV, a small sphere of it in water absorbs with its most prominent peak at 1.87 eV, where its cross-section for each volume is 33 μm² per μm³ and ε is −3.4 + 4.5i. By 5 eV that cross-section has risen further, to 63. The sphere's plasmon needs ε₁ near −3.5 and a small ε₂.", "From 6.40 eV to 7.26 eV, ε₁ is negative for one polarisation and positive for another, and that is the widest of several such stretches. But to count as hyperbolic it has to be larger in size than ε₂ in both, and no such range is 0.05 eV wide. Within that stretch it comes nearest at 6.96 eV, where ε is −1.3 + 3.6i across c and 0.61 + 5.5i along c."]}, "run_times": {"this_property": ["r²SCAN single point with independent-particle optics (8 atoms, 450 k-points, 155 bands, k·p interpolation between the k-points): 1.8 min on 4 vCPUs (AMD EPYC)."]}}